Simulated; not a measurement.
{"formula": "HfZrPt6", "space_group": "P4/mmm", "property": "relaxed structure and formation energy", "method": {"name": "r²SCAN", "program": "our DFT code", "known_error": "On alloys and other crystals with few anions or none in our tests, it missed measured formation enthalpies by 0.05 eV per atom and volumes by 1.5% on average. Its competing phases and elements may have used any of our builds. Put on one zero, their energies agreed within 0.13 meV per atom in nine of ten, but about one magnetic run in fifty ended in another state."}, "notes": ["A learned potential took the relaxation's first steps, and DFT finished it. No distortion of lower symmetry was looked for, except any that an order of spins or orbitals brings, so the crystal may be unstable against one.", "The values with spin–orbit coupling rest on a further run, with no atom moved. All the others leave it out. In our tests on six compounds, our DFT code and VASP differed by 0.01 eV per atom on average in the coupling's effect on the formation energy.", "The hull is built from a list of measured and predicted phases of these elements, in the same method. Most of those were relaxed by a learned potential and then loosely by DFT, which in a few left the potential's cell as it was.", "In our tests the cohesive energies of 22 transition metals missed by 0.4 eV per atom on average, and a compound carries its elements' errors in proportion.", "The states at the Fermi level are averaged over about 0.1 eV.", "A label such as Pt1 counts that element's sites, in the structure's order.", "The formation energy is relative to hcp Hf, ω-Zr (lower in r²SCAN than its usual form) and fcc Pt.", "Our list of phases has no other structure of this formula, so none was compared."], "structure": {"cell": {"a": 4.015, "c": 8.027}, "sites": [["Hf", "1a", 0, 0, 0], ["Zr", "1b", 0, 0, 0.5], ["Pt", "1c", 0.5, 0.5, 0], ["Pt", "1d", 0.5, 0.5, 0.5], ["Pt", "4i", 0, 0.5, 0.249]], "relaxed_in": "r²SCAN", "before_relaxation": {"source": "a calculated one from the Alexandria database", "space_group": "P4/mmm", "cell": {"a": 4.042, "c": 8.085}, "sites": [["Hf", "1a", 0, 0, 0], ["Zr", "1b", 0, 0, 0.5], ["Pt", "1c", 0.5, 0.5, 0], ["Pt", "1d", 0.5, 0.5, 0.5], ["Pt", "4i", 0, 0.5, 0.2485]]}}, "values": {"formation_energy_eV_per_atom": -1.124, "energy_above_hull_meV_per_atom": 10, "cohesive_energy_eV_per_atom": 6.89, "band_gap_eV": 0.0, "states_at_fermi_level_per_eV_per_atom": 0.06, "unenhanced_sommerfeld_coefficient_mJ_per_K2_per_mol_of_atoms": 0.15, "density_g_per_cm3": 18.48, "volume_Å3_per_atom": 16.17, "magnetic_order": "none", "formation_energy_with_spin_orbit_eV_per_atom": -1.096, "band_gap_with_spin_orbit_eV": 0.0, "states_at_fermi_level_with_spin_orbit_per_eV_per_atom": 0.06, "dimensions_of_bonding": 3, "is_polar": false, "nearest_neighbours_Å": {"Hf–Pt": 2.83, "Pt–Pt": 2.83, "Zr–Pt": 2.84}, "neighbours": {"Hf": "12 Pt (8 at 2.83 and 4 at 2.84 Å) [cuboctahedron]", "Zr": "12 Pt at 2.84 Å [cuboctahedron]", "Pt1": "8 Pt at 2.83 Å and 4 Hf at 2.84 Å [cuboctahedron]", "Pt2": "4 Zr at 2.84 Å and 8 Pt at 2.84 Å [cuboctahedron]", "Pt3": "2 Hf at 2.83 Å, 8 Pt (2 at 2.83 and 6 at 2.84 Å) and 2 Zr at 2.84 Å [cuboctahedron]"}, "lowest_mixture_of_other_formulas": [{"formula": "HfPt3", "space_group": "P6_3/mmc", "share_of_atoms": 0.5, "formation_energy_eV_per_atom": -1.15, "structure_is_from": "the Materials Project"}, {"formula": "ZrPt3", "space_group": "P6_3/mmc", "share_of_atoms": 0.5, "formation_energy_eV_per_atom": -1.119, "structure_is_from": "the Materials Project"}], "energy_above_that_mixture_meV_per_atom": 10}, "notes_on_the_results": {"notes": ["No lower state came from starting with parallel spins.", "Its electrons could fill whole bands, but these overlap the next by at least 0.92 eV."]}, "run_times": {"relaxation_and_ground_state": ["The learned potential PET-MAD, first guess at the structure, which DFT may not use (8 atoms): 17 s on 4 vCPUs (AMD EPYC).", "Our DFT code, r²SCAN single point, 5 runs (8 atoms): from 6 s (216 k-points, light settings) to 12 s (648 k-points) on 4 vCPUs (AMD EPYC), summing to 48 s.", "Our DFT code, r²SCAN relaxation (8 atoms, 294 k-points, 4 steps): 18 s on 4 vCPUs (AMD EPYC).", "Our DFT code, r²SCAN single point with band energies (8 atoms, 384 k-points, bands at 160 k-points): 20 s on 4 vCPUs (AMD EPYC).", "Our DFT code, r²SCAN single point with density of states (8 atoms, 144 k-points, 1,152-point k-mesh for the density of states): 15 s on 4 vCPUs (AMD EPYC).", "Our DFT code, r²SCAN+SOC single point with density of states (8 atoms, 144 k-points, 1,152-point k-mesh for the density of states): 23 s on 16 vCPUs (AMD EPYC).", "Together these used 14 vCPU-minutes."]}}